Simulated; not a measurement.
{"formula": "BaYCo4O7", "space_group": "Cmc2_1", "property": "phonon spectrum", "method": {"name": "harmonic phonons by finite displacements in r²SCAN+U", "program": "Our DFT code for the forces and phonopy 4.13 for the interpolation, with our own scripts for the force constants and sums", "known_error": "In our tests of r²SCAN, 11 of 136 crystals with a measured structure had an imaginary mode, and in 7 crystals whose lowest mode was at 20i to 73i cm⁻¹, VASP's lay within 9 cm⁻¹ of it."}, "notes": ["The force constants are from frozen waves at 6 distinct wavevectors, on a superlattice that is at least 12 Å across.", "The LO–TO splitting is from Born charges and ε∞ found by perturbation theory in our DFT code with PBEsol+U, on the crystal as relaxed in PBEsol+U, with a U of 3.32 eV on Co, so the longitudinal modes and the highest frequency are less sure than the rest.", "The zone's boundary is listed only where a wave doubles the cell.", "The dispersion's lines are in the reciprocal axes of the conventional cell, and run from Γ up to the wave that doubles the primitive cell. A point with * is interpolated, which is least sure for the lowest branches, and can make a real mode imaginary. At ζ = 0 the longitudinal modes have their shift for that direction.", "A negative frequency is an imaginary one.", "Wavevectors q are in the reciprocal axes of the conventional cell. After ≡ comes the shortest equivalent one.", "The remaining notes are on the crystal's structure and ground state.", "In our tests on oxides, the gap in r²SCAN with a U missed measured ones by 0.5 eV on average, and was about as often too wide as too narrow.", "r²SCAN+U can choose the wrong magnetic order, or give one to a crystal that really has none.", "With a U, an order of the d orbitals can distort a crystal far more than it really does."], "caution": "Some of these results are doubtful; see the notes after them.", "values": {"has_imaginary_modes": true, "most_imaginary_frequency_cm-1": -52, "most_imaginary_at": "Γ", "highest_frequency_cm-1": 658, "optical_frequencies_at_gamma_cm-1": [-52, -23, 54, 54, 54, 55, 72, 76, 77, 83, 87, 93, 107, 108, 119, 120, 120, 123, 125, 133, 142, 151, 153, 156, 162, 173, 175, 185, 186, 195, 201, 203, 225, 226, 227, 239, 252, 262, 267, 269, 272, 276, 283, 294, 328, 408, 417, 421, 432, 433, 437, 442, 456, 457, 470, 476, 484, 488, 489, 495, 502, 508, 511, 517, 529, 551, 554, 558, 567, 594, 605, 607, 621, 633, 649], "frequencies_at_zone_boundary_cm-1": {"q = (1, 0, 0) ≡ (0, 1, 0)": [-41, -28, 50, 54, 59, 68, 79, 79, 87, 89, 90, 99, 101, 102, 106, 118, 120, 126, 129, 131, 134, 134, 139, 152, 164, 165, 170, 171, 174, 174, 176, 188, 193, 194, 209, 210, 222, 241, 242, 245, 252, 256, 258, 260, 265, 290, 317, 347, 409, 417, 427, 435, 442, 443, 446, 452, 469, 470, 477, 484, 495, 502, 503, 503, 517, 519, 520, 546, 549, 556, 566, 584, 585, 596, 620, 621, 657, 658], "q = (0, 0, 1/2)": [-36, -36, 38, 38, 39, 39, 65, 65, 66, 66, 84, 84, 89, 89, 103, 103, 114, 114, 120, 120, 128, 128, 132, 132, 142, 142, 143, 143, 164, 164, 194, 194, 205, 205, 219, 219, 235, 235, 246, 246, 269, 269, 273, 273, 278, 278, 317, 317, 412, 412, 429, 429, 438, 438, 455, 455, 473, 473, 486, 486, 495, 495, 506, 506, 509, 509, 528, 528, 557, 557, 561, 561, 602, 602, 621, 621, 647, 647], "q = (1, 0, 1/2) ≡ (0, 1, 1/2)": [-35, -35, 55, 55, 69, 69, 77, 77, 86, 86, 95, 95, 101, 101, 106, 106, 107, 107, 140, 140, 143, 143, 156, 156, 164, 164, 167, 167, 177, 177, 181, 181, 190, 190, 210, 210, 227, 227, 237, 237, 257, 257, 259, 259, 281, 281, 334, 334, 414, 414, 436, 436, 438, 438, 447, 447, 473, 473, 476, 476, 503, 503, 507, 507, 513, 513, 528, 528, 553, 553, 574, 574, 593, 593, 620, 620, 657, 657], "q = (1/2, 1/2, 0)": [16, 38, 48, 53, 60, 61, 75, 79, 88, 93, 93, 101, 104, 107, 115, 116, 119, 126, 126, 134, 137, 138, 153, 153, 156, 158, 171, 174, 178, 184, 189, 193, 194, 198, 206, 208, 218, 223, 228, 237, 244, 254, 262, 274, 278, 282, 315, 336, 421, 426, 426, 435, 438, 443, 456, 458, 463, 467, 478, 480, 489, 494, 495, 511, 513, 520, 536, 546, 559, 569, 580, 580, 589, 602, 620, 626, 640, 644], "q = (1/2, 1/2, 1/2)": [42, 42, 45, 45, 61, 61, 73, 73, 86, 86, 102, 102, 106, 106, 114, 114, 124, 124, 133, 133, 144, 144, 152, 152, 157, 157, 172, 172, 181, 181, 191, 191, 193, 193, 205, 205, 218, 218, 228, 228, 252, 252, 272, 272, 279, 279, 327, 327, 424, 424, 430, 430, 445, 445, 448, 448, 467, 467, 479, 479, 493, 493, 504, 504, 518, 518, 539, 539, 562, 562, 582, 582, 597, 597, 623, 623, 641, 641]}, "dispersion_cm-1": {"(ζ, 0, 0)": {"ζ = 0": [-41, -23, 0, 0, 0, 54, 55, 55, 59, 72, 77, 83, 87, 87, 93, 107, 108, 119, 120, 120, 123, 125, 133, 142, 152, 153, 156, 162, 175, 185, 186, 186, 195, 201, 203, 225, 226, 239, 252, 258, 262, 267, 269, 272, 276, 283, 294, 328, 417, 421, 432, 433, 437, 440, 452, 456, 457, 470, 476, 484, 488, 489, 495, 503, 508, 517, 529, 551, 554, 558, 567, 594, 599, 605, 607, 621, 633, 649], "ζ = 1/2*": [9, 45, 50, 57, 58, 65, 78, 84, 85, 93, 101, 103, 107, 108, 110, 115, 125, 127, 128, 129, 137, 138, 145, 152, 153, 156, 161, 172, 180, 181, 193, 194, 198, 199, 207, 214, 217, 224, 229, 235, 251, 251, 265, 269, 273, 278, 321, 333, 423, 427, 428, 434, 441, 444, 454, 457, 458, 465, 484, 488, 488, 490, 500, 506, 513, 520, 535, 544, 561, 569, 578, 579, 589, 605, 620, 626, 640, 643], "ζ = 1": [-41, -28, 50, 54, 59, 68, 79, 79, 87, 89, 90, 99, 101, 102, 106, 118, 120, 126, 129, 131, 134, 134, 139, 152, 164, 165, 170, 171, 174, 174, 176, 188, 193, 194, 209, 210, 222, 241, 242, 245, 252, 256, 258, 260, 265, 290, 317, 347, 409, 417, 427, 435, 442, 443, 446, 452, 469, 470, 477, 484, 495, 502, 503, 503, 517, 519, 520, 546, 549, 556, 566, 584, 585, 596, 620, 621, 657, 658]}, "(0, ζ, 0)": {"ζ = 0": [-52, -23, 0, 0, 0, 54, 55, 55, 56, 72, 76, 77, 83, 93, 99, 107, 108, 119, 120, 120, 123, 125, 133, 142, 151, 153, 160, 162, 173, 175, 185, 186, 196, 203, 203, 225, 226, 227, 252, 256, 262, 267, 269, 276, 282, 291, 294, 329, 408, 417, 421, 433, 437, 441, 442, 456, 468, 470, 476, 488, 489, 493, 502, 508, 508, 511, 517, 551, 554, 558, 567, 572, 594, 605, 616, 633, 633, 649], "ζ = 1/2*": [-43, -26, 37, 38, 52, 62, 65, 72, 75, 78, 84, 90, 92, 100, 106, 109, 115, 116, 122, 126, 130, 131, 138, 142, 152, 155, 165, 167, 169, 172, 184, 190, 196, 202, 211, 218, 224, 228, 239, 255, 258, 261, 264, 270, 271, 293, 308, 337, 409, 417, 423, 434, 440, 443, 448, 455, 464, 470, 478, 479, 491, 501, 506, 506, 512, 514, 516, 546, 551, 562, 564, 578, 586, 601, 620, 622, 649, 654], "ζ = 1": [-41, -28, 50, 54, 59, 68, 79, 79, 87, 89, 90, 99, 101, 102, 106, 118, 120, 126, 129, 131, 134, 134, 139, 152, 164, 165, 170, 171, 174, 174, 176, 188, 193, 194, 209, 210, 222, 241, 242, 245, 252, 256, 258, 260, 265, 290, 317, 347, 409, 417, 427, 435, 442, 443, 446, 452, 469, 470, 477, 484, 495, 502, 503, 503, 517, 519, 520, 546, 549, 556, 566, 584, 585, 596, 620, 621, 657, 658]}, "(0, 0, ζ)": {"ζ = 0": [-52, -23, 0, 0, 0, 54, 54, 55, 56, 72, 76, 79, 83, 87, 101, 108, 110, 119, 120, 120, 123, 125, 133, 142, 151, 155, 156, 162, 173, 176, 185, 186, 195, 201, 204, 225, 227, 239, 239, 257, 267, 268, 269, 272, 279, 283, 302, 328, 408, 417, 426, 432, 433, 442, 454, 457, 470, 476, 484, 486, 489, 495, 502, 508, 511, 515, 517, 529, 551, 554, 563, 567, 595, 607, 617, 621, 640, 649], "ζ = 1/4*": [-47, -27, 21, 21, 47, 50, 53, 57, 58, 71, 77, 79, 83, 88, 100, 109, 113, 117, 118, 124, 125, 127, 131, 138, 145, 150, 152, 152, 163, 172, 182, 192, 200, 204, 221, 222, 224, 238, 239, 255, 268, 269, 270, 273, 277, 282, 307, 325, 409, 416, 427, 431, 435, 441, 454, 456, 471, 475, 485, 486, 491, 498, 500, 508, 510, 512, 523, 529, 554, 556, 561, 565, 598, 605, 618, 622, 643, 649], "ζ = 1/2": [-36, -36, 38, 38, 39, 39, 65, 65, 66, 66, 84, 84, 89, 89, 103, 103, 114, 114, 120, 120, 128, 128, 132, 132, 142, 142, 143, 143, 164, 164, 194, 194, 205, 205, 219, 219, 235, 235, 246, 246, 269, 269, 273, 273, 278, 278, 317, 317, 412, 412, 429, 429, 438, 438, 455, 455, 473, 473, 486, 486, 495, 495, 506, 506, 509, 509, 528, 528, 557, 557, 561, 561, 602, 602, 621, 621, 647, 647]}}, "density_of_states": {"bin_width_cm-1": 40, "percent_of_modes": [2, 8, 12, 11, 9, 8, 7, 2, 2, 0, 6, 8, 9, 4, 6, 4, 2], "percent_imaginary": 0.9}, "mean_frequency_cm-1": null, "zero_point_energy_meV_per_atom": null, "vibrational_entropy_J_per_K_mol_atoms": null, "isochoric_heat_capacity_J_per_K_mol_atoms": null}, "structure": {"cell": {"a": 6.335, "b": 10.946, "c": 10.29}, "sites": [["Ba", "4a", 0, 0.1832, 0], ["Y", "4a", 0, 0.1534, 0.3687], ["Co", "4a", 0, 0.3411, 0.6764], ["Co", "4a", 0, 0.4985, 0.4387], ["Co", "8b", 0.2457, 0.098, 0.6917], ["O", "4a", 0, 0.0327, 0.7811], ["O", "4a", 0, 0.3354, 0.4851], ["O", "4a", 0, 0.4923, 0.2555], ["O", "8b", 0.2299, 0.4118, 0.0014], ["O", "8b", 0.2351, 0.2286, 0.2298]], "relaxed_in": "r²SCAN+U (U = 2.3 eV on Co)", "starting_structure": "a measured one from the Crystallography Open Database"}, "ground_state": {"method": "r²SCAN+U", "program": "our DFT code", "energy_above_hull_meV_per_atom": 7, "magnetic_order": "antiferromagnetic"}, "notes_on_the_results": {"notes": ["There are imaginary modes at 4 of the 6 wavevectors that were calculated. The lowest calculated mode is 52i cm⁻¹ at Γ. It has 73% of its kinetic energy on O, 13% on Co and 13% on Ba. O moves furthest. So the crystal would distort at 0 K, unless zero-point motion prevents it. Heat can make such a structure stable, which harmonic phonons can't show.", "The optical frequencies at Γ are without the shift of the longitudinal modes, which takes none above the highest.", "The sums over the modes don't count as values, since they need every mode to be real. With every imaginary mode, which is 0.9% of all, taken as a real one of the same size, the sums over the zone give a mean frequency of 296 cm⁻¹, a zero-point energy of 55.1 meV per atom, and at 298 K an entropy of 25.4 and a heat capacity of 20.3 J/(K·mol of atoms). The lowest gap in the spectrum runs from 347 to 408 cm⁻¹.", "The forces are those of its calculated antiferromagnetic order at 0 K.", "Its d or f orbitals are ordered, and how its modes split depends on which of their states the search found.", "The remaining notes are on the crystal's structure and ground state.", "The crystal's relaxation began in space group P6_3mc with 26 atoms in the primitive cell, and didn't keep that symmetry."]}, "run_times": {"this_property": ["Our DFT code, r²SCAN+U single point, 194 runs (spin-polarised): from 64 s (52 atoms, 32 k-points) to 6.1 min (104 atoms, 16 k-points) on 16 vCPUs (AMD EPYC), summing to 8.9 h.", "Our DFT code, PBEsol+U single point, 2 runs (52 atoms, 16 k-points, spin-polarised): 72 to 94 s each on 4 vCPUs (AMD EPYC).", "Our DFT code, PBEsol+U single point, 2 runs (52 atoms, spin-polarised): 50 s (54 k-points) and 68 s (64 k-points) on 16 vCPUs (AMD EPYC).", "Our DFT code, PBEsol+U search for the lowest filling of the orbitals (52 atoms, 4 k-points, spin-polarised, light settings): 2.5 min on 16 vCPUs (AMD EPYC).", "Our DFT code, PBEsol+U relaxation (52 atoms, 24 k-points, spin-polarised, 7 steps): 80 s on 16 vCPUs (AMD EPYC).", "Our DFT code, PBEsol+U single point with band energies, 3 runs (52 atoms, 54 k-points, spin-polarised): from 58 s (bands at 7 k-points) to 2.6 min (bands at 69 k-points) on 16 vCPUs (AMD EPYC), summing to 5.0 min.", "Our DFT code, PBEsol+U DFPT permittivity and Born charges with their ground state (52 atoms, 54 k-points, 96-point k-mesh for the field's response in a reduced basis, spin-polarised): 25 min on 32 vCPUs (AMD EPYC).", "phonopy, phonon spectrum and thermal properties from given force constants (26 atoms): 6 s on 4 vCPUs (AMD EPYC).", "phonopy, phonon density of states from given force constants (26 atoms): 3 s on 4 vCPUs (AMD EPYC).", "phonopy, phonon dispersion from given force constants (26 atoms): 2 s on 4 vCPUs (Intel Xeon).", "Together these used 159 vCPU-hours."]}}